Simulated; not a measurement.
{"formula": "Na2S", "space_group": "Fm-3m", "property": "relaxed structure and ground state", "method": {"name": "r²SCAN", "program": "dft", "in_general": "The crystal is relaxed with density functional theory in a plane-wave PAW code, using r²SCAN, a meta-GGA functional, with spin. DFT starts from a learned potential's guess (PET-MAD or PET-OMat) where that lies near the starting structure, and from the starting structure too where the guess goes far. A few collinear magnetic orders are tried wherever a moment survives, and the relaxation keeps the starting symmetry unless such an order lowers it. All this is at 0 K, for perfectly ordered crystals, without zero-point energy, spin–orbit coupling, a Hubbard U or long-range dispersion forces."}, "values": {"volume_Å3_per_atom": 22.99, "density_g_per_cm3": 1.88, "formation_energy_eV_per_atom": -1.274, "cohesive_energy_eV_per_atom": 2.98, "band_gap_eV": 3.09, "least_direct_gap_eV": 3.09, "magnetic_order": "none"}, "structure": {"cell": {"a": 6.509}, "sites": [["Na", "8c", 0.25, 0.25, 0.25], ["S", "4a", 0, 0, 0]], "relaxed_in": "r²SCAN", "starting_structure": "a measured one from the Crystallography Open Database", "before_relaxation": {"space_group": "Fm-3m", "cell": {"a": 6.547}, "sites": [["Na", "8c", 0.25, 0.25, 0.25], ["S", "4a", 0, 0, 0]]}}, "measured": ["Measured at an unlisted temperature: a = 6.547 Å (Bonneau et al., Inorganic Chemistry 31, 2127, 1992; COD 4344366). The relaxed volume is 1.7% smaller."], "notes_on_the_results": {"notes": ["Relaxed Na₂S: space group Fm-3m, 3 atoms in the primitive cell, 22.99 Å³ per atom, 1.88 g/cm³", "Neighbours: Na has 4 S at 2.82 Å [NaS₄ tetrahedron]. S has 8 Na at 2.82 Å [SNa₈ cube]. The shortest Na–Na distance is 3.25 Å.", "Formation energy: −1.274 eV per atom, from bcc Na (space group Im-3m) and orthorhombic S₈ (space group Fddd).", "Cohesive energy: 2.98 eV per atom, from free atoms. The elements' own are Na 1.08, S 2.95. The calculated values leave out spin–orbit coupling, which lowers the cohesive energy of this crystal by 0.01 eV per atom, to 2.97. That estimate has only the changes in the elements' own cohesive energies.", "Magnetism: no moments survive from a start with parallel spins.", "Band gap (r²SCAN): 3.09 eV, direct, at Γ."]}, "run_times": {"this_calculation": ["r²SCAN single point, 2 runs (3 atoms): 3 s (5×5×5 k-mesh, spin-polarised) and 3 s (8×8×8 k-mesh) on 4 vCPUs (AMD EPYC).", "r²SCAN relaxation (3 atoms, 5×5×5 k-mesh, 3 steps): 3 s on 4 vCPUs (AMD EPYC).", "r²SCAN single point with band energies, 2 runs (3 atoms, 5×5×5 k-mesh): 4 s (bands at 47 k-points) and 5 s (bands at 9 k-points) on 4 vCPUs (AMD EPYC).", "Together these used 72 vCPU-seconds."]}}